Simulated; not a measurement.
{"step": "Rh(acac)* + H* → Rh* + Hacac*", "abbreviations": {"Hacac": "acetylacetone (enol), C5H8O2", "acac": "acetylacetonate, C5H7O2"}, "face": "MnP-type RhSi(011)", "about": "Part of a network of reactions for the thermal atomic layer deposition of RhSi on itself. The slab was cut from the crystal at rev-vdW-DF2's lattice (a = 5.570, b = 3.107, c = 6.393 Å), and is 7.0 Å thick, with its lowest 50% of atoms held and Si outermost. In rev-vdW-DF2 it had the lowest surface energy of 38 endings of 9 low-index faces that aren't polar, each in its smallest cell, at chemical potentials midway between those of the film's equilibria with its two neighbouring solids. In rev-vdW-DF2's tests of this slab with Cl, CO and an adatom, a finer k-mesh than the energies' moved an energy of adsorption by up to 0.02 eV (1.2%), and more held layers by 0.05 eV (3.8%), where the percentages are of those energies' mean size. The film is taken to be this form of the crystal, though it may grow in another, or be amorphous.", "method": "Plane-wave PAW DFT in our DFT code. rev-vdW-DF2 made the structures and vibrations, from starts that learned potentials proposed, and r²SCAN+rVV10, optB88-vdW and RPBE are single points on those structures. optB88-vdW is close kin to rev-vdW-DF2, so their agreement shows little, and RPBE has no dispersion, so it binds large fragments too weakly. A star marks what is adsorbed. Each fragment is alone in its cell on a clean face, where a film that grows is crowded and rough. Energies are electronic, with no zero-point energy unless they say so. The slab is Rh48Si48, with its lowest 48 atoms held, in a cell of 1.58 nm² by 27.5 Å, with a dipole correction. Its k-mesh is 2×2 shifted for structures and 2×2 shifted for energies, which are extrapolated from a Gaussian smearing of 0.2 eV. Each energy had a search for lower electronic states. rev-vdW-DF2's also tested for a magnet, and the other methods have spin only where it found one. Wavenumbers are with the slab held still, so by the reduced mass the stretch of a bond to one of its atoms is too low, by up to about half where that atom is much the lighter. Reactants and products are each at their lowest found, and apart, from runs that aren't among those timed here. Atoms count as bonded within 1.22 times the sum of their covalent radii plus 0.1 Å, and hollows of different stacking aren't told apart.", "search": "The learned potential PET-MAD began 32 scans, and refined the lowest, which it also tried at 24 other places. Another learned potential climbed from 32 copies of the lowest tops. A second search began from a low pose of Rh(acac)* that DFT had relaxed. DFT tried 2 of the lowest paths, and a lower one may exist. Moves between sites and conformers are taken to be faster than the step. One calculator jumped between all these structures, which is the likely cause of any warning on its trajectory's energy.", "known_errors": ["Against 15 barriers of small molecules on Ru, Rh, Ir and NiAl, derived from measurements (three are those of functionals that match molecular beams, one of them RPBE), the mean absolute error was 0.41 eV (46% of the mean size) in rev-vdW-DF2, 0.50 (55%) in r²SCAN+rVV10, 0.35 (39%) in optB88-vdW and 0.16 (18%) in RPBE. On average rev-vdW-DF2 put the 7 from the gas 0.56 eV (77%) too low, the 5 splittings on the surface 0.29 eV (31%) too low and the 3 recombinations 0.28 eV (22%) too high. In rev-vdW-DF2, 29 differences between them of over 0.2 eV (0.87 on average) were 58% off, and 86% had the right sign. So rev-vdW-DF2 missed our pass mark (0.2 eV and 25%, with differences under 50% off and 85% right in sign). RPBE met it. Trends between faces are barely tested. No measured case had a halogen, a precursor or a large ligand, or was on Mo or a silicide.", "In all 26 whole reactions that were checked against tabulated enthalpies (of metal halides, carbonyls and RuO₄), all four methods put the way from the gaseous precursor to the film too far uphill, by a mean 1.6 to 1.9 eV a molecule (47% to 57% of the mean size). Their spread doesn't show this error, and how it's shared among the steps is unknown.", "A random 162 steps were searched again on PET-MAD alone, about three times as hard and from another seed. In rev-vdW-DF2 its top was over 0.1 eV lower (about 14% of a typical barrier) in 24, and that much higher in 11. Only 10 of the lower ones were converged saddles that lead to the products, and those were at most 0.5 eV lower.", "As a test of the program alone, VASP made r²SCAN+rVV10 single points on the same structures for 1099 steps of smaller fragments without spin. Its barriers differed from our DFT code's by a mean 0.004 eV (0.6% of their mean size), and by at most 0.03."], "outcome": "The top is a saddle that was converged on DFT's forces, with a negative curvature along its mode. DFT relaxations from its two sides gave the structures before and after it. Those could stop at 0.05 eV/Å, so either may be a shelf and no true minimum. It's the highest point of a path of several stages, not all of which DFT followed.", "top_above_the_reactants_eV": {"rev-vdW-DF2": 1.82, "r²SCAN+rVV10": 1.93, "optB88-vdW": 1.9, "RPBE": 1.54, "range": "0.39 eV, 22% of their mean size (0.11 eV without RPBE)"}, "reaction_energy_eV": {"rev-vdW-DF2": 1.29, "r²SCAN+rVV10": 1.44, "optB88-vdW": 1.3, "RPBE": 1.14, "range": "0.30 eV, 23% of their mean size (0.15 eV without RPBE)", "signs": "agree"}, "rates": {"about": "By transition-state theory, at kT/h over the highest in free energy of the top and the two sides, with no tunnelling, diffusion or count of equivalent paths. Where two fragments meet, a constant is per site, and is to be multiplied by both coverages. The adsorbate's atoms vibrate harmonically on a rigid slab, with imaginary modes and those under 50 cm⁻¹ raised to that, which understates the entropy of what is loosely bound.", "°C": [200, 300, 400], "forward": {"rev-vdW-DF2_zero_point_change_to_the_top_eV": -0.08, "rev-vdW-DF2_prefactor_over_the_top_at_300_°C_per_s": "2.1e+14", "log10_rate_constant_per_s": {"rev-vdW-DF2": [-4.3, -0.9, 1.4], "r²SCAN+rVV10": [-5.5, -2.0, 0.5], "optB88-vdW": [-5.2, -1.7, 0.8], "RPBE": [-1.3, 1.5, 3.5], "range": [4.2, 3.5, 3.0], "range_without_RPBE": [1.2, 1.1, 0.9]}}, "backward": {"rev-vdW-DF2_zero_point_change_to_the_top_eV": -0.19, "rev-vdW-DF2_prefactor_over_the_top_at_300_°C_per_s": "6.0e+13", "log10_rate_constant_per_s": {"rev-vdW-DF2": [10.1, 10.8, 11.3], "r²SCAN+rVV10": [10.4, 11.1, 11.5], "optB88-vdW": [9.3, 10.2, 10.8], "RPBE": [11.5, 12.0, 12.3], "range": [2.2, 1.8, 1.5], "range_without_RPBE": [1.1, 0.9, 0.7]}}}, "in_rev-vdW-DF2": {"apart": {"Rh(acac)*": "Rh to 3 Rh and 2 Si; O to 1 Si (×2)", "H*": "H to 1 Si", "Rh*": "Rh to 4 Rh and 2 Si", "Hacac*": "O to 1 Si; C to 1 Si"}, "along_the_path": {"before": {"eV_against_the_top_on_the_structures_mesh": -0.72, "parting_Rh1–O7_Å": 2.07, "forming_O7–H16_Å": 2.71, "bonded": "Rh to 4 Rh and 2 Si; O to 1 Si; H to 1 Rh and 1 Si"}, "top": {"eV_against_the_top_on_the_structures_mesh": 0.0, "parting_Rh1–O7_Å": 2.24, "forming_O7–H16_Å": 1.28, "bonded": "Rh to 4 Rh and 2 Si; O to 1 Si; H to 1 Rh"}, "after": {"eV_against_the_top_on_the_structures_mesh": -0.15, "parting_Rh1–O7_Å": 2.35, "forming_O7–H16_Å": 1.02, "bonded": "Rh to 4 Rh and 2 Si; O to 1 Si"}}, "at_the_top": {"bonds_to_the_slab_Å": {"Rh1–Si(s)": [2.23, 2.39], "Rh1–Rh(s)": [2.66, 2.77, 2.92, 2.94], "O15–Si(s)": [1.73], "H16–Rh(s)": [1.79]}, "own_bonds_Å": {"C2–C6": 1.5, "Rh1–O7": 2.24, "C6–O7": 1.3, "C6–C8": 1.41, "C8–C10": 1.39, "C10–C11": 1.48, "C10–O15": 1.32}, "bader_charge_e": -0.95, "bader_charges_e": {"Rh1": -0.43, "C2": 0.02, "C6": 0.7, "O7": -1.09, "C8": -0.03, "C10": 0.67, "C11": 0.0, "O15": -1.35}, "work_function_eV": {"clean": 4.84, "with_it": 3.86}, "d_band_centre_of_the_bonded_atoms_when_clean_eV": -2.06, "largest_move_of_a_slab_atom_Å": 0.31, "wavenumbers_cm-1": "1004i 30 56 59 83 104 126 139 149 159 183 190 210 233 320 353 446 473 517 604 618 711 793 911 935 983 1002 1006 1011 1108 1175 1266 1326 1342 1351 1395 1404 1415 1422 1467 1523 2797 2945 2978 2998 3052 3053 3095", "structure_Å": "Rh1 0.00 0.00 0.91; C2 1.81 1.45 4.49; H3 0.80 1.11 4.74; H4 1.72 2.49 4.14; H5 2.44 1.41 5.39; C6 2.36 0.59 3.39; O7 1.67 0.60 2.29; C8 3.57 -0.11 3.52; H9 4.21 0.18 4.36; C10 4.00 -1.20 2.77; C11 5.37 -1.77 2.89; H12 5.95 -1.32 3.71; H13 5.89 -1.57 1.93; H14 5.32 -2.86 3.00; O15 3.20 -1.81 1.92; H16 2.35 0.57 1.20; Si(s) 0.10 -0.06 -1.48; Rh(s) 0.27 2.32 -0.83; Rh(s) 0.82 -2.28 -0.76; Rh(s) -1.82 -1.26 -0.55; Rh(s) 2.33 0.31 -0.56; Si(s) -1.75 1.22 0.27; Si(s) 3.07 -1.87 0.20"}}, "run_times": ["a search for a fragment's poses with the learned potential PET-MAD (111 atoms): 1,244 s on 16 vCPUs (AMD EPYC).", "a search for a step's saddles with the learned potential PET-MAD, 2 runs (112 atoms): 2,832 to 9,397 s each on 16 vCPUs (AMD EPYC, Intel Xeon).", "rev-vdW-DF2 search for a saddle and its ends in our DFT code, with the learned potential PET-MAD choosing the steps, 2 runs (112 atoms): 988 to 4,725 s each on 16 vCPUs (AMD EPYC).", "rev-vdW-DF2 relaxation of a slab in our DFT code (96 atoms): 34 s on 16 vCPUs (AMD EPYC).", "rev-vdW-DF2 single point on a slab in our DFT code, with a search for lower electronic states, 3 runs (96 to 112 atoms): 38 to 483 s each on 16 vCPUs (AMD EPYC).", "r²SCAN+rVV10 single point on a slab in our DFT code, with a search for lower electronic states, 2 runs (96 to 112 atoms): 191 to 202 s each on 16 vCPUs (AMD EPYC).", "optB88-vdW single point on a slab in our DFT code, with a search for lower electronic states, 2 runs (96 to 112 atoms): 39 to 63 s each on 16 vCPUs (AMD EPYC).", "RPBE single point on a slab in our DFT code, with a search for lower electronic states, 2 runs (96 to 112 atoms): 37 to 55 s each on 16 vCPUs (AMD EPYC).", "searches for saddles and their ends with a learned potential, and not DFT (112 atoms): 9 s on one shared H100.", "rev-vdW-DF2 force constants of an adsorbate by finite differences in our DFT code, 3 runs (112 atoms): 679 to 3,072 s each on 16 vCPUs (AMD EPYC, Intel Xeon)."]}